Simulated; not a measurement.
{"formula": "PrPS", "space_group": "Pnma", "property": "elastic stiffness", "method": {"name": "r²SCAN, from the stresses under strains of about 1% with the atoms relaxed, at 0 K", "program": "our DFT code", "known_error": "In our tests of r²SCAN on semiconductors and insulators without moments, the bulk modulus was typically 6% from the measured one (167 crystals), and the shear modulus 4%, mostly too high (57). The strained cells have tetrahedra with Blöchl's correction."}, "notes": ["The constants are the independent ones, in Voigt's notation, with x along a and y in the plane of a and b.", "The first three moduli are a polycrystal's, as Hill's means of Reuss's and Voigt's bounds, and they give the sound speeds and the Debye temperature. The hydrostatic bulk modulus is a single crystal's, in the limit of zero pressure. The minimum conductivity is Cahill's estimate of what vibrations alone would carry in the same solid fully disordered, at high temperature, and isn't the crystal's.", "An elastically stable crystal can still have unstable vibrations.", "With 4f held in the core, any softening from those electrons' order or their response to a strain is left out. In our tests on 19 such crystals of trivalent lanthanides, eight of them elements, the bulk modulus was typically 4% from the measured one.", "The remaining notes are on the crystal's structure and ground state.", "Pr is calculated as trivalent, with its 4f electrons held in the core, so their moment and levels are left out. Its PAW file is pslibrary's, regenerated with an added f projector that was set by agreement with VASP."], "caution": "The crystal's structure or ground state is in some doubt; see the notes after the results.", "values": {"bulk_modulus_GPa": 77.8, "shear_modulus_GPa": 47.4, "young_modulus_GPa": 118, "poisson_ratio": 0.25, "elastically_stable": true, "elastic_constants_GPa": {"C11": 161, "C12": 20.6, "C13": 47.4, "C22": 187, "C23": 39.6, "C33": 139, "C44": 38.2, "C55": 37.5, "C66": 43.4}, "density_g_per_cm3": 4.99, "hydrostatic_bulk_modulus_GPa": 77.7, "bulk_modulus_bounds_GPa": [77.7, 77.9], "shear_modulus_bounds_GPa": [45.7, 49.1], "universal_anisotropy_index": 0.37, "bulk_over_shear_modulus": 1.64, "young_moduli_along_x_y_z_GPa": [144, 175, 119], "linear_compressibilities_along_x_y_z_per_TPa": [4.37, 3.9, 4.6], "longitudinal_sound_speed_km_per_s": 5.32, "transverse_sound_speed_km_per_s": 3.08, "mean_sound_speed_km_per_s": 3.42, "debye_temperature_K": 360, "minimum_lattice_thermal_conductivity_W_per_m_K": 0.8}, "structure": {"cell": {"a": 5.638, "b": 5.562, "c": 17.316}, "sites": [["Pr", "4c", 0.0175, 0.25, 0.1372], ["Pr", "4c", 0.4828, 0.25, 0.8517], ["P", "8d", 0.1926, 0.0467, 0.5028], ["S", "4c", 0.016, 0.25, 0.3105], ["S", "4c", 0.487, 0.25, 0.6822]], "relaxed_in": "r²SCAN", "starting_structure": "a calculated one from the Materials Project"}, "ground_state": {"method": "r²SCAN", "program": "our DFT code", "energy_above_hull_meV_per_atom": 0, "magnetic_order_without_4f_moments": "none"}, "notes_on_the_results": {"notes": ["The remaining notes are on the crystal's structure and ground state.", "Learned potentials relaxed some other structures of this formula and put them higher, and DFT didn't calculate them, so one may still be lower.", "In r²SCAN, a gap as narrow as this crystal's is often half the real one, or less."]}, "run_times": {"this_property": ["Our DFT code, r²SCAN relaxation in a fixed cell for the elastic constants, 6 runs (24 atoms, 576 k-points): from 78 s (4 steps) to 1.9 min (5 steps) on 16 vCPUs (AMD EPYC), summing to 8.9 min."]}}